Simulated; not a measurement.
{"fragment": "CH3C(C)C", "formula": "C4H3", "face": "Ru(10-15)", "about": "Part of a network of reactions for the thermal atomic layer deposition of Ru on itself. The slab was cut from the crystal at rev-vdW-DF2's lattice (a = 2.711, c = 4.276 Å), and is 7.2 Å thick, with its lowest 50% of atoms held. It has narrow (0001) terraces, between steps of both close-packed sorts. In rev-vdW-DF2's tests of this slab with Cl, CO and an adatom, a finer k-mesh than the energies' moved an energy of adsorption by up to 0.01 eV (0.6%), a wider cell (where the site was the same) by 0.01 eV (0.6%), and more held layers by 0.13 eV (7.0%), where the percentages are of those energies' mean size.", "method": "Plane-wave PAW DFT. rev-vdW-DF2 made the structures and vibrations, from starts that learned potentials proposed, and r²SCAN+rVV10, optB88-vdW and RPBE are single points on those structures. optB88-vdW is close kin to rev-vdW-DF2, so their agreement shows little, and RPBE has no dispersion, so it binds large fragments too weakly. A star marks what is adsorbed. Each fragment is alone in its cell on a clean face, where a film that grows is crowded and rough. Energies are electronic, with no zero-point energy unless they say so. The slab is Ru80, with its lowest 40 atoms held, in a cell of 1.35 nm² by 25 Å, with a dipole correction. Its k-mesh is 2×2 shifted for structures and 3×3 for energies, which are extrapolated from a Gaussian smearing of 0.2 eV. Each energy had a search for lower electronic states. rev-vdW-DF2's also tested for a magnet, and the other methods have spin only where it found one. Free molecules and solids were relaxed in rev-vdW-DF2 too, in cells and meshes of their own, and each method has one cutoff for them and the slab. Atoms count as bonded within 1.22 times the sum of their covalent radii plus 0.1 Å, and hollows of different stacking aren't told apart. Wavenumbers are with the slab held still, so by the reduced mass the stretch of a bond to one of its atoms is too low, by up to about half where that atom is much the lighter.", "search": "The learned potential PET-MAD relaxed 112 starts, which were made by docking it at random sites. It then tried 64 changes to the lowest. Another learned potential relaxed 144 more starts. DFT relaxed 5 of the proposed structures.", "known_errors": ["Against 9 binding energies of H, O and small molecules on Ru, Rh and Ir, derived from measurements, the mean absolute error was 0.33 eV (29% of the mean size) in rev-vdW-DF2, 0.49 (43%) in r²SCAN+rVV10, 0.33 (29%) in optB88-vdW and 0.29 (25%) in RPBE. In rev-vdW-DF2, all of them were too strong. RPBE's error is mostly that of NH₃ and two alkanes, which it binds too weakly or not at all. In rev-vdW-DF2, 7 differences between them of over 0.2 eV (0.61 on average) were 25% off, and 100% had the right sign. So rev-vdW-DF2 missed our pass mark (0.2 eV and 25%, with differences under 50% off and 85% right in sign). Trends between faces are barely tested. No measured case had a halogen, a precursor or a large ligand, or was on Mo or a compound.", "A random 75 early fragments were searched again, about three times as hard and from another seed. In rev-vdW-DF2 that found a state over 0.1 eV lower (3% of a mean formation energy) in 6 of them, by at most 0.8 eV. The larger ones among them had had about 50 to 65 starts on PET-MAD, where later ones have 112."], "first_starts_that_became_something_else_on_PET-MAD": {"cyclo[C(CH3)CC]*": 9, "CH3CCC*": 1}, "formation_energy_eV": {"reaction": "4 CH4(g) → CH3C(C)C* + 6.5 H2(g)", "rev-vdW-DF2": 3.38, "r²SCAN+rVV10": 3.74, "optB88-vdW": 3.48, "RPBE": 4.79, "range": "1.41 eV, 37% of their mean size (0.36 eV without RPBE)", "signs": "agree"}, "in_rev-vdW-DF2": {"bonded": "C to 2 Ru; C to 3 Ru", "bonds_to_the_slab_Å": {"C1–Ru(s)": [1.91, 2.01], "C3–Ru(s)": [1.97, 2.05, 2.06]}, "own_bonds_Å": {"C1–C2": 1.4, "C2–C3": 1.44, "C2–C4": 1.5, "C4–H5": 1.1, "C4–H6": 1.1, "C4–H7": 1.1}, "bader_charge_e": -0.85, "bader_charges_e": {"C1": -0.44, "C2": -0.03, "C3": -0.49, "C4": 0.03, "H5": 0.02, "H6": 0.02, "H7": 0.03}, "work_function_eV": {"clean": 4.87, "with_it": 4.73}, "d_band_centre_of_the_bonded_atoms_when_clean_eV": -1.45, "largest_move_of_a_slab_atom_Å": 0.15, "wavenumbers_cm-1": "90 141 176 302 325 344 378 482 566 622 889 978 986 1206 1334 1344 1411 1416 2922 2973 3025", "poses_and_their_eV_above_it_on_the_structures_mesh": [["C to 2 Ru; C to 3 Ru", 0.0], ["C to 3 Ru; C to 1 Ru; C to 4 Ru", 0.17], ["C to 3 Ru (×2); C to 1 Ru", 0.34], ["C to 3 Ru; C to 2 Ru", 0.44], ["C to 4 Ru (×2); C to 1 Ru", 0.58]], "structure_Å": "C1 0.00 0.00 1.07; C2 -1.34 0.41 1.13; C3 -2.03 -0.10 -0.03; C4 -2.02 1.11 2.27; H5 -2.76 1.83 1.89; H6 -1.28 1.62 2.90; H7 -2.56 0.37 2.88; Ru(s) 0.97 -1.17 -0.08; Ru(s) 0.64 1.53 -0.06; Ru(s) -1.36 -1.45 -1.44; Ru(s) -1.68 1.33 -1.47; Ru(s) -3.88 -0.32 -0.66"}, "run_times": ["a search for a fragment's poses with the learned potential PET-MAD (87 atoms): 552 s on 16 vCPUs (AMD EPYC).", "relaxations with a learned potential, and not DFT (87 atoms): 17 s on one shared H100.", "rev-vdW-DF2 relaxation of a slab, 6 runs (80 to 87 atoms): 45 to 450 s each on 16 vCPUs (AMD EPYC, Intel Xeon).", "rev-vdW-DF2 single point on a slab, with a search for lower electronic states, 3 runs (80 to 87 atoms): 31 to 580 s each on 16 vCPUs (AMD EPYC).", "r²SCAN+rVV10 single point on a slab, with a search for lower electronic states, 2 runs (80 to 87 atoms): 170 to 762 s each on 16 vCPUs (AMD EPYC, Intel Xeon).", "optB88-vdW single point on a slab, with a search for lower electronic states, 2 runs (80 to 87 atoms): 45 to 421 s each on 16 vCPUs (AMD EPYC, Intel Xeon).", "RPBE single point on a slab, with a search for lower electronic states, 2 runs (80 to 87 atoms): 39 to 70 s each on 16 vCPUs (AMD EPYC).", "rev-vdW-DF2 force constants of an adsorbate by finite differences in the DFT code, 2 runs (87 atoms): 477 to 880 s each on 16 vCPUs (AMD EPYC)."]}